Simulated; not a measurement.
{"formula": "CaBiAlO4", "space_group": "Cmcm", "property": "relaxed structure and formation energy", "method": {"name": "r²SCAN", "program": "dft", "known_error": "On oxides and halides in our tests, it missed measured formation enthalpies by 0.07 eV per atom and volumes by 1% on average. Its competing phases and elements may have used any of our builds. Put on one zero, their energies agreed within 0.13 meV per atom in nine of ten, but about one magnetic run in fifty ended in another state."}, "notes": ["A learned potential took the relaxation's first steps, and DFT finished it. No distortion of lower symmetry was looked for, except any that an order of spins or orbitals brings, so the crystal may be unstable against one.", "The values with spin–orbit coupling rest on a further run, with no atom moved. All the others leave it out. In our tests on four compounds of Pb, formation energies lay 0.12 eV per atom below measured enthalpies on average without the coupling, and 0.03 below with it.", "The hull is built from a list of measured and predicted phases of these elements, in the same method. Most of those were relaxed by a learned potential and then loosely by DFT, which in a few left the potential's cell as it was.", "Without spin–orbit coupling, which lowers free atoms of Tl, Pb, Bi and Po, the cohesive energy is too high.", "A label such as O1 counts that element's sites, in the structure's order.", "The formation energy is relative to fcc Ca, rhombohedral Bi, fcc Al and O₂ molecules.", "Our list of phases has no other structure of this formula, so none was compared.", "With spin–orbit coupling a gap in r²SCAN is usually too narrow, so it needn't be nearer the real one than the gap without."], "structure": {"cell": {"a": 5.912, "b": 9.34, "c": 7.184}, "sites": [["Ca", "4a", 0, 0, 0], ["Bi", "4c", 0, 0.3291, 0.25], ["Al", "4c", 0, 0.6476, 0.25], ["O", "8f", 0, 0.2458, 0.5533], ["O", "8g", 0.2268, 0.5175, 0.25]], "relaxed_in": "r²SCAN", "before_relaxation": {"source": "a calculated one from the Alexandria database", "space_group": "Cmcm", "cell": {"a": 6, "b": 9.48, "c": 7.195}, "sites": [["Ca", "4a", 0, 0, 0], ["Bi", "4c", 0, 0.3318, 0.25], ["Al", "4c", 0, 0.6494, 0.25], ["O", "8f", 0, 0.2437, 0.552], ["O", "8g", 0.2271, 0.521, 0.25]]}}, "values": {"formation_energy_eV_per_atom": -2.496, "energy_above_hull_meV_per_atom": 104, "cohesive_energy_eV_per_atom": 5.26, "band_gap_eV": 2.28, "gap_is_direct": false, "least_direct_gap_eV": 2.86, "density_g_per_cm3": 5.69, "volume_Å3_per_atom": 14.17, "magnetic_order": "none", "formation_energy_with_spin_orbit_eV_per_atom": -2.432, "band_gap_with_spin_orbit_eV": 1.79, "least_direct_gap_with_spin_orbit_eV": 2.23, "dimensions_of_bonding": 3, "is_polar": false, "nearest_neighbours_Å": {"Al–O": 1.73, "Bi–O": 2.21, "Ca–O": 2.33}, "neighbours": {"Ca": "6 O (2 at 2.33 and 4 at 2.42 Å) [CaO₆ octahedron, angles 84 to 96°]", "Bi": "4 O (2 at 2.21 and 2 at 2.31 Å) [BiO₄, with angles of 75, 106 and 141°]", "Al": "4 O (2 at 1.73 and 2 at 1.81 Å) [AlO₄ tetrahedron, angles 96 to 113°]", "O1": "1 Al at 1.73 Å, 1 Bi at 2.31 Å and 1 Ca at 2.33 Å", "O2": "1 Al at 1.81 Å, 1 Bi at 2.21 Å and 2 Ca at 2.42 Å"}, "shortest_distances_of_other_pairs_Å": {"Bi–Al": 2.98, "Ca–Bi": 3.56, "Ca–Ca": 3.59, "Ca–Al": 3.72}, "lowest_mixture_of_other_formulas": [{"formula": "CaAl2O4", "space_group": "P2_1/m", "share_of_atoms": 0.5, "formation_energy_eV_per_atom": -3.327, "structure_is_from": "the Materials Project"}, {"formula": "CaBi2O4", "space_group": "C2/c", "share_of_atoms": 0.5, "formation_energy_eV_per_atom": -1.875, "structure_is_from": "the Materials Project"}], "energy_above_that_mixture_meV_per_atom": 104}, "notes_on_the_results": {"notes": ["Through its 6 O, Ca shares edges with 2 Ca, and corners with 6 Bi and 6 Al. Through its 4 O, Bi shares an edge with 1 Al, and corners with 6 Ca and 2 Al. Through its 4 O, Al shares an edge with 1 Bi, and corners with 6 Ca and 2 Bi.", "No moments survive from a start with parallel spins.", "The band gap is indirect, from a point near k = (0.03, 0.98, 0.46) to the zone-boundary point k = (0, 1, 0). The least direct gap lies at a point near k = (0.04, 1, 0.31). Here k is in the reciprocal axes of the conventional cell.", "Without spin–orbit coupling, a wide gap in r²SCAN of an oxide of Bi is typically within about 10% of the measured edge of absorption."]}, "run_times": {"relaxation_and_ground_state": ["The learned potential PET-MAD, first guess at the structure, which DFT may not use (14 atoms): 17 s on 4 vCPUs (AMD EPYC).", "r²SCAN single point, 3 runs (14 atoms): from 7 s (45 k-points) to 13 s (192 k-points) on 4 vCPUs (AMD EPYC), summing to 32 s.", "r²SCAN relaxation (14 atoms, 48 k-points, 7 steps): 13 s on 4 vCPUs (AMD EPYC).", "r²SCAN single point with band energies, 5 runs (14 atoms, 48 k-points): from 9 s (bands at 14 k-points) to 19 s (bands at 63 k-points) on 4 vCPUs (AMD EPYC), summing to 60 s.", "r²SCAN+SOC single point with band energies, 2 runs (14 atoms, 45 k-points): 10 s (bands at 13 k-points) and 15 s (with a search for the band edges over many further k-points) on 16 vCPUs (AMD EPYC).", "Together these used 15 vCPU-minutes."]}}